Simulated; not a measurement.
{"formula": "Mn3O4", "space_group": "C2/m", "property": "magnetic ground state among collinear orders", "method": {"name": "r²SCAN+U (U = 1.7 eV on Mn)", "program": "dft", "known_error": "On oxides and halides with a U in our tests, it told rightly whether a magnet has a net moment or is an antiferromagnet in 158 of 184, missed measured ordered moments by 0.3 μB on average, and gave an order to 10 of 11 that really have none. Its competing phases and elements may have used any of our builds. Put on one zero, their energies agreed within 0.13 meV per atom in nine of ten, but about one magnetic run in fifty ended in another state."}, "notes": ["The moments are spins alone, and a site's is that within a sphere whose radius is about 0.4 of its atom's shortest bond.", "A label such as Mn1 counts that element's sites, in the structure's order.", "In our tests on oxides, the gap in r²SCAN with a U missed measured ones by 0.5 eV on average, and was about as often too wide as too narrow."], "caution": "Some of these results are doubtful; see the notes after them.", "structure": {"cell": {"a": 10.363, "b": 6.081, "c": 6.094, "beta": 125.53}, "sites": [["Mn", "2a", 0, 0, 0], ["Mn", "2c", 0, 0, 0.5], ["Mn", "4e", 0.25, 0.25, 0], ["Mn", "4i", 0.38, 0, 0.6237], ["O", "4i", 0.2226, 0, 0.7152], ["O", "4i", 0.2647, 0, 0.2121], ["O", "8j", 0.018, 0.2203, 0.7874]], "relaxed_in": "r²SCAN+U (U = 1.7 eV on Mn)", "starting_structure": "a guess, made by putting other elements into another crystal's structure, and relaxing or resizing it with learned potentials"}, "values": {"magnetic_order": "ferrimagnetic", "kind_of_order_is_decided_in_this_method": true, "net_moment_μB_per_formula_unit": 0.0, "site_moments_μB": {"Mn1": 3.36, "Mn2": 3.31, "Mn3": -3.37, "Mn4": [3.99, -3.99], "O1": [-0.09, -0.13], "O2": 0.08}, "list_of_orders": [{"order": "the ground state's order (spins opposed in all of the Mn1–Mn3 pairs at 3.02 Å, all of the Mn2–Mn3 pairs at 3.03 Å, half of the Mn3–Mn4 pairs at 3.50 Å and half of the Mn2–Mn4 pairs at 3.58 Å)", "energy_meV_per_magnetic_atom": -17.0}, {"order": "spins opposed in none of the Mn1–Mn3 pairs at 3.02 Å, all of the Mn2–Mn3 pairs at 3.03 Å, half of the Mn3–Mn4 pairs at 3.50 Å and half of the Mn2–Mn4 pairs at 3.58 Å", "energy_meV_per_magnetic_atom": -13.2}, {"order": "spins opposed in all of the Mn1–Mn3 pairs at 3.02 Å, all of the Mn2–Mn3 pairs at 3.03 Å, none of the Mn3–Mn4 pairs at 3.50 Å and all of the Mn2–Mn4 pairs at 3.58 Å", "energy_meV_per_magnetic_atom": -13.1}, {"order": "parallel spins", "energy_meV_per_magnetic_atom": 0}]}, "measured": ["Measured on Mn3O4 (I41/amd): net moment 0.264 μB/atom (the net moment of a spiral magnetic structure, on a single crystal).", "Measured on Mn3O4 (body-centred tetragonal, I41/amd): saturation moment per atom 0.264 μB (0 K)."], "ground_state": {"method": "r²SCAN+U", "program": "dft", "energy_above_hull_meV_per_atom": 27}, "notes_on_the_results": {"notes": ["By their coarse meshes of k-points, the list's energies can be several meV off.", "The crystal lies 27 meV per atom above another structure of this formula, a measured one (COD 9001963) in space group I4_1/amd.", "Spins are opposed in all of the Mn1–Mn3 pairs at 3.00 Å and in all of the Mn2–Mn3 pairs at 3.02 Å.", "This is the lowest state found from 23 collinear starts. The list's distances and energies, per Mn, are from rougher runs with fewer k-points, on the structure relaxed from parallel spins. With the two compared states relaxed and with the full k-points, this state lies 19.5 meV per Mn below parallel spins. The list leaves out further states, from −13.1 up.", "The electrons with a U may settle in several states, and this is the lowest that a search found in this cell."]}}